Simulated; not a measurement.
{"material": "In₀.₈₇₅Al₀.₁₂₅Sb/Cd₀.₆₂₅Mg₀.₃₇₅Se₀.₁₂₅Te₀.₈₇₅ on InSb(110)", "family": "junctions between semiconductors of different families", "design": {"substrate": "InSb", "face": "110", "first": "In0.875Al0.125Sb", "second": "Cd0.625Mg0.375Se0.125Te0.875"}, "junction": "In₀.₈₇₅Al₀.₁₂₅Sb/Cd₀.₆₂₅Mg₀.₃₇₅Se₀.₁₂₅Te₀.₈₇₅ on InSb(110)", "substrate": "InSb", "face": "110", "method": "VASP. Each layer is strained to the substrate's lattice and relaxed in r²SCAN+rVV10. Its band edges are HSE06's, plus the shift that spin–orbit coupling gives the valence edge in r²SCAN. A superlattice of the two, relaxed in r²SCAN, lines them up. An alloy's conduction edge is the centre of its lowest unfolded valley. Its valence edge comes from the centre of its cell's three top levels, split again by the standard three-band formula, with its parents' calculated splitting under this strain and the cell's own strength of spin–orbit coupling.", "check_against_measurements": {"summary": "Against 14 measured junctions between families, the barrier for holes missed by 0.38 eV on average and by up to 0.75. Ten have germanium or its tin alloy as one side, six of them from one laboratory, and all ten steps came out too large in size. Only two join a III–V to a II–VI, and both came out about 0.2 eV too small. The other two, with silicon and copper chloride, came out 0.6 eV too small, and silicon-rich layers were left out of these rules after that was seen. Ten were measured on (001), where the offset depends on the interface's make-up, and all were calculated on (110). Barriers for electrons missed by 0.34 on average, their changes were no better than predicting none, and the gaps weren't scored.", "properties": {"barrier for holes": {"bar": "missed, with values 0.38 eV off on average against a bar of 0.34, though its error in a change is 0.17 where predicting no change has 0.49", "least_change_taken_as_resolved": "0.65 eV"}}, "failed": {"barrier for electrons": "an error in a change of 0.34 eV, against a bar of 0.17 and 0.33 for predicting no change"}}, "limits": "The atoms are at rest and the interfaces abrupt. Each layer is taken as coherent and uniform, whether or not it could be grown so. This method's gaps are mostly too small, by up to about 0.3 eV in cubic III–V compounds, 0.5 in cubic II–VI ones and 0.9 in ZnO, so it can close a narrow gap that is really open. Real interfaces between families mix and dope each other, which is left out. Against the centre of the top levels in cells of 256 atoms, in r²SCAN without spin–orbit coupling, an alloy's valence edge was mostly within 0.04 eV, but up to 0.12 too low in alloys of very unlike anions, whose highest, partly localised level lay up to 0.18 above it. The small cell also mixes the valleys, so the conduction edge can lie 0.3 eV above the cell's lowest level, and is then uncertain by about 0.1.", "definition": "A barrier is the step in energy that a carrier meets in passing from the first layer into the second, as the mean of the superlattice's two interfaces. For electrons it is the second layer's conduction edge less the first's, and for holes the first layer's valence edge less the second's.", "barriers_eV": {"HSE06": {"electrons": 0.5, "holes": 0.947}, "HSE06 with spin–orbit coupling": {"electrons": 0.5, "holes": 0.932}}, "alignment_as_calculated": "of type I, with both carriers in the first layer, though its smaller barrier is near enough to zero for the method's error to change the type", "first_layer": {"material": "In0.875Al0.125Sb", "cell": "one special quasirandom structure of 32 atoms", "unstrained_a_by_Vegards_law_A": 6.482, "mean_strain_in_plane_percent": 0.69, "strain_along_growth_axis_percent": -0.6, "mean_tensile_stress_in_plane_GPa": 0.7, "mean_bond_lengths_A": {"Al–Sb": 2.706, "In–Sb": 2.831}, "band_gap_eV": {"HSE06": 0.411, "HSE06 with spin–orbit coupling": 0.216}, "HSE06_valleys_above_conduction_edge_eV": {"Γ": [0.0], "L": [0.59, 0.58, 0.69, 0.7], "Δ": [1.24, 1.24, 1.25], "X": [1.35, 1.31, 1.28]}, "splitting_of_top_two_valence_bands_from_its_parents_under_this_strain_eV": 0.055, "small_cells_own_highest_level_above_the_valence_edge_eV": 0.005, "structure_before_relaxing": {"cell_A": [[9.231, 0.0, 0.0], [0.0, 13.054, 0.0], [0.0, 0.0, 9.129]], "symbols": ["In", "Sb", "In", "Sb", "In", "Sb", "In", "Sb", "In", "Sb", "In", "Sb", "In", "Sb", "In", "Sb", "In", "Sb", "In", "Sb", "Al", "Sb", "In", "Sb", "In", "Sb", "In", "Sb", "In", "Sb", "Al", "Sb"], "positions_A": [[0.0, 0.0, 1.141], [0.0, 1.632, 3.423], [2.308, 3.264, 3.423], [2.308, 4.895, 1.141], [0.0, 0.0, 5.706], [0.0, 1.632, 7.988], [2.308, 3.264, 7.988], [2.308, 4.895, 5.706], [0.0, 6.527, 1.141], [0.0, 8.159, 3.423], [2.308, 9.79, 3.423], [2.308, 11.422, 1.141], [0.0, 6.527, 5.706], [0.0, 8.159, 7.988], [2.308, 9.79, 7.988], [2.308, 11.422, 5.706], [4.615, 0.0, 1.141], [4.615, 1.632, 3.423], [6.923, 3.264, 3.423], [6.923, 4.895, 1.141], [4.615, 0.0, 5.706], [4.615, 1.632, 7.988], [6.923, 3.264, 7.988], [6.923, 4.895, 5.706], [4.615, 6.527, 1.141], [4.615, 8.159, 3.423], [6.923, 9.79, 3.423], [6.923, 11.422, 1.141], [4.615, 6.527, 5.706], [4.615, 8.159, 7.988], [6.923, 9.79, 7.988], [6.923, 11.422, 5.706]]}, "structure_after_relaxing": {"cell_A": [[9.231, 0.0, 0.0], [0.0, 13.054, 0.0], [0.0, 0.0, 9.112]], "symbols": ["In", "Sb", "In", "Sb", "In", "Sb", "In", "Sb", "In", "Sb", "In", "Sb", "In", "Sb", "In", "Sb", "In", "Sb", "In", "Sb", "Al", "Sb", "In", "Sb", "In", "Sb", "In", "Sb", "In", "Sb", "Al", "Sb"], "positions_A": [[-0.022, -0.03, 1.125], [-0.008, 1.614, 3.417], [2.328, 3.234, 3.431], [2.317, 4.902, 1.129], [-0.018, -0.033, 5.709], [0.002, 1.64, 7.973], [2.33, 3.239, 7.958], [2.31, 4.927, 5.704], [-0.015, 6.543, 1.118], [0.0, 8.189, 3.424], [2.322, 9.808, 3.44], [2.304, 11.429, 1.143], [-0.012, 6.549, 5.713], [-0.088, 8.268, 7.962], [2.32, 9.808, 7.956], [2.395, 11.509, 5.698], [4.633, -0.032, 1.127], [4.625, 1.535, 3.504], [6.904, 3.226, 3.431], [6.913, 4.876, 1.138], [4.632, -0.028, 5.711], [4.616, 1.558, 7.888], [6.903, 3.232, 7.957], [6.924, 4.902, 5.694], [4.63, 6.538, 1.116], [4.615, 8.164, 3.415], [6.909, 9.809, 3.436], [6.921, 11.349, 1.053], [4.631, 6.545, 5.715], [4.703, 8.247, 7.972], [6.908, 9.81, 7.955], [6.835, 11.429, 5.781]]}}, "second_layer": {"material": "Cd0.625Mg0.375Se0.125Te0.875", "cell": "one special quasirandom structure of 32 atoms", "unstrained_a_by_Vegards_law_A": 6.443, "mean_strain_in_plane_percent": 1.3, "strain_along_growth_axis_percent": -1.29, "mean_tensile_stress_in_plane_GPa": 0.9, "mean_bond_lengths_A": {"Cd–Se": 2.709, "Cd–Te": 2.835, "Mg–Se": 2.627, "Mg–Te": 2.799}, "band_gap_eV": {"HSE06": 1.859, "HSE06 with spin–orbit coupling": 1.647}, "HSE06_valleys_above_conduction_edge_eV": {"Γ": [0.0], "L": [1.0, 1.0, 1.19, 1.19], "X": [1.45, 1.44, 1.42], "Δ": [1.53, 1.53, 1.52]}, "splitting_of_top_two_valence_bands_from_its_parents_under_this_strain_eV": 0.089, "small_cells_own_highest_level_above_the_valence_edge_eV": 0.025, "structure_before_relaxing": {"cell_A": [[9.231, 0.0, 0.0], [0.0, 13.054, 0.0], [0.0, 0.0, 9.041]], "symbols": ["Cd", "Te", "Cd", "Te", "Mg", "Te", "Cd", "Te", "Cd", "Te", "Mg", "Te", "Cd", "Te", "Cd", "Te", "Cd", "Se", "Mg", "Te", "Mg", "Se", "Cd", "Te", "Cd", "Te", "Mg", "Te", "Cd", "Te", "Mg", "Te"], "positions_A": [[0.0, 0.0, 1.13], [0.0, 1.632, 3.39], [2.308, 3.264, 3.39], [2.308, 4.895, 1.13], [0.0, 0.0, 5.651], [0.0, 1.632, 7.911], [2.308, 3.264, 7.911], [2.308, 4.895, 5.651], [0.0, 6.527, 1.13], [0.0, 8.159, 3.39], [2.308, 9.79, 3.39], [2.308, 11.422, 1.13], [0.0, 6.527, 5.651], [0.0, 8.159, 7.911], [2.308, 9.79, 7.911], [2.308, 11.422, 5.651], [4.615, 0.0, 1.13], [4.615, 1.632, 3.39], [6.923, 3.264, 3.39], [6.923, 4.895, 1.13], [4.615, 0.0, 5.651], [4.615, 1.632, 7.911], [6.923, 3.264, 7.911], [6.923, 4.895, 5.651], [4.615, 6.527, 1.13], [4.615, 8.159, 3.39], [6.923, 9.79, 3.39], [6.923, 11.422, 1.13], [4.615, 6.527, 5.651], [4.615, 8.159, 7.911], [6.923, 9.79, 7.911], [6.923, 11.422, 5.651]]}, "structure_after_relaxing": {"cell_A": [[9.231, 0.0, 0.0], [0.0, 13.054, 0.0], [0.0, 0.0, 8.994]], "symbols": ["Cd", "Te", "Cd", "Te", "Mg", "Te", "Cd", "Te", "Cd", "Te", "Mg", "Te", "Cd", "Te", "Cd", "Te", "Cd", "Se", "Mg", "Te", "Mg", "Se", "Cd", "Te", "Cd", "Te", "Mg", "Te", "Cd", "Te", "Mg", "Te"], "positions_A": [[-0.003, -0.002, 1.13], [-0.015, 1.661, 3.408], [2.419, 3.153, 3.382], [2.34, 4.848, 1.123], [-0.002, -0.045, 5.604], [-0.004, 1.629, 7.829], [2.409, 3.142, 7.864], [2.339, 4.87, 5.626], [-0.015, 6.453, 1.13], [-0.007, 8.211, 3.37], [2.311, 9.798, 3.393], [2.344, 11.481, 1.161], [-0.015, 6.467, 5.617], [-0.028, 8.192, 7.873], [2.315, 9.818, 7.86], [2.356, 11.522, 5.591], [4.615, 0.144, 1.131], [4.65, 1.619, 3.421], [6.798, 3.102, 3.385], [6.889, 4.808, 1.168], [4.615, 0.163, 5.622], [4.615, 1.593, 7.832], [6.817, 3.162, 7.864], [6.891, 4.829, 5.581], [4.629, 6.512, 1.13], [4.623, 8.235, 3.369], [6.921, 9.83, 3.379], [6.882, 11.469, 1.121], [4.629, 6.524, 5.614], [4.652, 8.211, 7.871], [6.922, 9.844, 7.848], [6.872, 11.512, 5.612]]}}, "superlattice_before_relaxing": {"cell_A": [[9.231, 0.0, 0.0], [0.0, 13.054, 0.0], [0.0, 0.0, 36.212]], "symbols": ["In", "Sb", "In", "Sb", "In", "Sb", "In", "Sb", "In", "Sb", "In", "Sb", "In", "Sb", "In", "Sb", "In", "Sb", "In", "Sb", "Al", "Sb", "In", "Sb", "In", "Sb", "In", "Sb", "In", "Sb", "Al", "Sb", "In", "Sb", "In", "Sb", "In", "Sb", "In", "Sb", "In", "Sb", "In", "Sb", "In", "Sb", "In", "Sb", "In", "Sb", "In", "Sb", "Al", "Sb", "In", "Sb", "In", "Sb", "In", "Sb", "In", "Sb", "Al", "Sb", "Cd", "Te", "Cd", "Te", "Mg", "Te", "Cd", "Te", "Cd", "Te", "Mg", "Te", "Cd", "Te", "Cd", "Te", "Cd", "Se", "Mg", "Te", "Mg", "Se", "Cd", "Te", "Cd", "Te", "Mg", "Te", "Cd", "Te", "Mg", "Te", "Cd", "Te", "Cd", "Te", "Mg", "Te", "Cd", "Te", "Cd", "Te", "Mg", "Te", "Cd", "Te", "Cd", "Te", "Cd", "Se", "Mg", "Te", "Mg", "Se", "Cd", "Te", "Cd", "Te", "Mg", "Te", "Cd", "Te", "Mg", "Te"], "positions_A": [[9.209, 13.024, 1.125], [9.223, 1.614, 3.417], [2.328, 3.234, 3.431], [2.317, 4.902, 1.129], [9.212, 13.021, 5.709], [0.002, 1.64, 7.973], [2.33, 3.239, 7.958], [2.31, 4.927, 5.704], [9.215, 6.543, 1.118], [0.0, 8.189, 3.424], [2.322, 9.808, 3.44], [2.304, 11.429, 1.143], [9.218, 6.549, 5.713], [9.143, 8.268, 7.962], [2.32, 9.808, 7.956], [2.395, 11.509, 5.698], [4.633, 13.022, 1.127], [4.625, 1.535, 3.504], [6.904, 3.226, 3.431], [6.913, 4.876, 1.138], [4.632, 13.026, 5.711], [4.616, 1.558, 7.888], [6.903, 3.232, 7.957], [6.924, 4.902, 5.694], [4.63, 6.538, 1.116], [4.615, 8.164, 3.415], [6.909, 9.809, 3.436], [6.921, 11.349, 1.053], [4.631, 6.545, 5.715], [4.703, 8.247, 7.972], [6.908, 9.81, 7.955], [6.835, 11.429, 5.781], [9.209, 13.024, 10.237], [9.223, 1.614, 12.529], [2.328, 3.234, 12.543], [2.317, 4.902, 10.241], [9.212, 13.021, 14.821], [0.002, 1.64, 17.085], [2.33, 3.239, 17.07], [2.31, 4.927, 14.816], [9.215, 6.543, 10.23], [0.0, 8.189, 12.536], [2.322, 9.808, 12.552], [2.304, 11.429, 10.254], [9.218, 6.549, 14.825], [9.143, 8.268, 17.074], [2.32, 9.808, 17.068], [2.395, 11.509, 14.81], [4.633, 13.022, 10.239], [4.625, 1.535, 12.616], [6.904, 3.226, 12.543], [6.913, 4.876, 10.25], [4.632, 13.026, 14.822], [4.616, 1.558, 17.0], [6.903, 3.232, 17.069], [6.924, 4.902, 14.806], [4.63, 6.538, 10.228], [4.615, 8.164, 12.527], [6.909, 9.809, 12.548], [6.921, 11.349, 10.165], [4.631, 6.545, 14.827], [4.703, 8.247, 17.084], [6.908, 9.81, 17.067], [6.835, 11.429, 14.893], [9.227, 13.052, 19.354], [9.216, 1.661, 21.632], [2.419, 3.153, 21.606], [2.34, 4.848, 19.346], [9.229, 13.009, 23.828], [9.227, 1.629, 26.053], [2.409, 3.142, 26.088], [2.339, 4.87, 23.85], [9.216, 6.453, 19.354], [9.223, 8.211, 21.594], [2.311, 9.798, 21.617], [2.344, 11.481, 19.385], [9.215, 6.467, 23.841], [9.203, 8.192, 26.097], [2.315, 9.818, 26.084], [2.356, 11.522, 23.815], [4.615, 0.144, 19.354], [4.65, 1.619, 21.645], [6.798, 3.102, 21.608], [6.889, 4.808, 19.392], [4.615, 0.163, 23.846], [4.615, 1.593, 26.056], [6.817, 3.162, 26.088], [6.891, 4.829, 23.804], [4.629, 6.512, 19.354], [4.623, 8.235, 21.593], [6.921, 9.83, 21.603], [6.882, 11.469, 19.345], [4.629, 6.524, 23.838], [4.652, 8.211, 26.095], [6.922, 9.844, 26.072], [6.872, 11.512, 23.836], [9.227, 13.052, 28.348], [9.216, 1.661, 30.626], [2.419, 3.153, 30.6], [2.34, 4.848, 28.341], [9.229, 13.009, 32.822], [9.227, 1.629, 35.047], [2.409, 3.142, 35.082], [2.339, 4.87, 32.844], [9.216, 6.453, 28.348], [9.223, 8.211, 30.588], [2.311, 9.798, 30.611], [2.344, 11.481, 28.379], [9.215, 6.467, 32.835], [9.203, 8.192, 35.091], [2.315, 9.818, 35.078], [2.356, 11.522, 32.809], [4.615, 0.144, 28.349], [4.65, 1.619, 30.639], [6.798, 3.102, 30.603], [6.889, 4.808, 28.386], [4.615, 0.163, 32.84], [4.615, 1.593, 35.05], [6.817, 3.162, 35.082], [6.891, 4.829, 32.799], [4.629, 6.512, 28.348], [4.623, 8.235, 30.587], [6.921, 9.83, 30.597], [6.882, 11.469, 28.339], [4.629, 6.524, 32.832], [4.652, 8.211, 35.089], [6.922, 9.844, 35.066], [6.872, 11.512, 32.83]]}, "superlattice_after_relaxing": {"cell_A": [[9.231, 0.0, 0.0], [0.0, 13.054, 0.0], [0.0, 0.0, 36.212]], "symbols": ["In", "Sb", "In", "Sb", "In", "Sb", "In", "Sb", "In", "Sb", "In", "Sb", "In", "Sb", "In", "Sb", "In", "Sb", "In", "Sb", "Al", "Sb", "In", "Sb", "In", "Sb", "In", "Sb", "In", "Sb", "Al", "Sb", "In", "Sb", "In", "Sb", "In", "Sb", "In", "Sb", "In", "Sb", "In", "Sb", "In", "Sb", "In", "Sb", "In", "Sb", "In", "Sb", "Al", "Sb", "In", "Sb", "In", "Sb", "In", "Sb", "In", "Sb", "Al", "Sb", "Cd", "Te", "Cd", "Te", "Mg", "Te", "Cd", "Te", "Cd", "Te", "Mg", "Te", "Cd", "Te", "Cd", "Te", "Cd", "Se", "Mg", "Te", "Mg", "Se", "Cd", "Te", "Cd", "Te", "Mg", "Te", "Cd", "Te", "Mg", "Te", "Cd", "Te", "Cd", "Te", "Mg", "Te", "Cd", "Te", "Cd", "Te", "Mg", "Te", "Cd", "Te", "Cd", "Te", "Cd", "Se", "Mg", "Te", "Mg", "Se", "Cd", "Te", "Cd", "Te", "Mg", "Te", "Cd", "Te", "Mg", "Te"], "positions_A": [[9.213, 13.053, 1.221], [9.228, 1.73, 3.437], [2.335, 3.338, 3.483], [2.331, 4.877, 1.123], [9.213, 13.107, 5.706], [0.002, 1.731, 7.968], [2.327, 3.333, 7.972], [2.306, 5.043, 5.735], [9.232, 6.481, 1.219], [-0.001, 8.303, 3.391], [2.331, 9.931, 3.402], [2.315, 11.496, 1.069], [9.214, 6.67, 5.697], [9.14, 8.368, 7.963], [2.321, 9.901, 7.964], [2.394, 11.59, 5.696], [4.638, 13.09, 1.136], [4.624, 1.639, 3.496], [6.9, 3.334, 3.443], [6.902, 4.881, 1.096], [4.632, 13.11, 5.697], [4.615, 1.653, 7.875], [6.906, 3.327, 7.964], [6.926, 5.008, 5.706], [4.617, 6.509, 1.237], [4.621, 8.278, 3.415], [6.904, 9.947, 3.428], [6.92, 11.445, 1.046], [4.634, 6.653, 5.716], [4.706, 8.346, 7.978], [6.908, 9.912, 7.978], [6.837, 11.517, 5.801], [9.212, 13.121, 10.237], [9.226, 1.712, 12.528], [2.329, 3.333, 12.56], [2.318, 4.995, 10.254], [9.213, 13.133, 14.826], [0.004, 1.674, 17.128], [2.327, 3.246, 16.981], [2.307, 5.043, 14.823], [9.216, 6.635, 10.225], [0.003, 8.283, 12.53], [2.324, 9.906, 12.567], [2.309, 11.528, 10.264], [9.216, 6.677, 14.842], [9.13, 8.339, 17.117], [2.33, 9.825, 17.018], [2.392, 11.61, 14.829], [4.633, 13.13, 10.24], [4.626, 1.632, 12.629], [6.906, 3.324, 12.564], [6.913, 4.967, 10.262], [4.635, 13.124, 14.843], [4.618, 1.597, 17.052], [6.91, 3.244, 16.997], [6.927, 5.015, 14.821], [4.631, 6.63, 10.226], [4.616, 8.259, 12.52], [6.91, 9.902, 12.56], [6.921, 11.453, 10.184], [4.632, 6.66, 14.831], [4.72, 8.305, 17.11], [6.902, 9.873, 17.029], [6.841, 11.532, 14.897], [9.226, 13.006, 19.303], [9.189, 1.562, 21.635], [2.399, 3.053, 21.561], [2.325, 4.859, 19.348], [9.225, 12.928, 23.839], [9.228, 1.53, 26.064], [2.409, 3.048, 26.078], [2.339, 4.758, 23.825], [9.199, 6.536, 19.267], [9.23, 8.125, 21.642], [2.311, 9.693, 21.661], [2.33, 11.381, 19.434], [9.218, 6.356, 23.857], [9.201, 8.105, 26.094], [2.313, 9.732, 26.065], [2.362, 11.461, 23.812], [4.62, 0.049, 19.383], [4.648, 1.531, 21.674], [6.779, 3.019, 21.584], [6.905, 4.794, 19.408], [4.624, 0.098, 23.865], [4.622, 1.502, 26.069], [6.824, 3.072, 26.079], [6.89, 4.726, 23.787], [4.647, 6.541, 19.261], [4.616, 8.138, 21.614], [6.92, 9.694, 21.609], [6.904, 11.311, 19.296], [4.628, 6.418, 23.848], [4.651, 8.123, 26.092], [6.92, 9.749, 26.039], [6.87, 11.428, 23.801], [9.221, 12.951, 28.362], [9.191, 1.567, 30.635], [2.406, 3.045, 30.578], [2.339, 4.76, 28.33], [9.228, 12.918, 32.831], [9.228, 1.568, 35.046], [2.421, 3.119, 35.173], [2.342, 4.741, 32.834], [9.22, 6.377, 28.353], [9.227, 8.129, 30.598], [2.314, 9.715, 30.596], [2.342, 11.383, 28.367], [9.22, 6.327, 32.801], [9.218, 8.097, 35.042], [2.304, 9.797, 35.085], [2.362, 11.452, 32.766], [4.623, 0.027, 28.344], [4.648, 1.523, 30.622], [6.775, 3.016, 30.566], [6.892, 4.729, 28.369], [4.621, 0.089, 32.823], [4.621, 1.515, 35.04], [6.812, 3.138, 35.135], [6.885, 4.713, 32.767], [4.628, 6.43, 28.352], [4.618, 8.146, 30.602], [6.916, 9.731, 30.589], [6.887, 11.35, 28.32], [4.624, 6.4, 32.822], [4.63, 8.126, 35.076], [6.927, 9.736, 35.036], [6.871, 11.422, 32.81]]}, "run_times": ["r²SCAN+rVV10 relaxation of a strained layer in VASP, 2 runs (32 atoms): 1,656 to 3,236 s each on 16 vCPUs (AMD EPYC, Intel Xeon).", "r²SCAN and HSE06 levels of a strained layer in VASP, 2 runs (32 atoms): 2,433 to 2,475 s each on 16 vCPUs (AMD EPYC, Intel Xeon).", "r²SCAN levels of a strained layer, without and with spin–orbit coupling, in VASP, 2 runs (32 atoms): 1,106 to 1,367 s each on 16 vCPUs (Intel Xeon).", "r²SCAN relaxation of the superlattice in VASP (128 atoms): 5,011 s on 60 vCPUs (AMD EPYC)."]}